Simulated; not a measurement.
{"formula": "Sr2Pt4GaSb3", "space_group": "P-4m2", "property": "Mössbauer parameters", "of": {"nucleus": "121Sb"}, "method": {"name": "r²SCAN", "program": "dft", "known_error": "In our tests its isomer shifts missed 16 measured ones by 0.5 mm/s on average, and its quadrupole couplings missed 83 measured ones of various elements, three of them Sb's, by 10% in the median."}, "notes": ["The parameters are for atoms at rest. Velocities are for the γ ray of 37.13 keV. The coupling is eQVzz, for the ground level's tabulated quadrupole moment Q of −543 mb (Stone, IAEA, INDC(NDS)-0833, 2021). A site's number counts its element's sites in the structure's order.", "The isomer shift is against InSb, from the density at the nucleus by a straight line that is fitted to the measured shifts of 16 sites. In our tests that line put InSb itself at +0.47 mm/s, and not at zero. How well it ranks similar crystals hasn't been tested.", "Spin–orbit coupling is left out, which can move the gradients at and beside Pt and Sb. In our tests it moved some heavy elements' by next to nothing, and Bi's in Bi₂Se₃ by over half."], "caution": "Some of these results are doubtful; see the notes after them.", "values": {"sites": {"Sb1": {"isomer_shift_mm_per_s": 1.73, "quadrupole_coupling_mm_per_s": 4.43, "Vzz_1e21_V_per_m2": -10.1, "asymmetry": 0, "Vzz_axis": "along c"}, "Sb2": {"isomer_shift_mm_per_s": 1.54, "quadrupole_coupling_mm_per_s": -1.05, "Vzz_1e21_V_per_m2": 2.4, "asymmetry": 0.79, "Vzz_axis": "along c (towards a neighbouring Pt)"}}, "mean_isomer_shift_mm_per_s": 1.6}, "structure": {"cell": {"a": 4.604, "c": 10.556}, "sites": [["Sr", "2g", 0, 0.5, 0.2496], ["Pt", "1a", 0, 0, 0], ["Pt", "1b", 0.5, 0.5, 0], ["Pt", "2g", 0, 0.5, 0.6188], ["Ga", "1c", 0.5, 0.5, 0.5], ["Sb", "1d", 0, 0, 0.5], ["Sb", "2g", 0, 0.5, 0.8698]], "relaxed_in": "r²SCAN", "starting_structure": "a calculated one from the Alexandria database"}, "ground_state": {"method": "r²SCAN", "program": "dft", "energy_above_hull_meV_per_atom": 28, "magnetic_order": "none"}, "notes_on_the_results": {"notes": ["At Sb2, a coarser mesh of k-points changes the quadrupole coupling by 0.12 mm/s.", "By Löwdin's projections, Sb1's valence shell holds 1.47 s and 3.34 p electrons, of which the p orbital along the axis of Vzz holds 1.22 electrons, and the two across it 1.06 each on average; Sb2's valence shell holds 1.53 s and 3.44 p electrons, of which the p orbital along the axis of Vzz holds 1.11 electrons, and the two across it 1.16 each on average. These counts move charge from anions to cations, so they compare only between sites with like neighbours, and to about 0.03 electron. In our tests an imbalance of under 0.2 electron followed the gradient poorly. In a few test crystals an s electron was worth about −19 mm/s of shift, and a p electron +1."]}, "run_times": {"this_property": ["r²SCAN single point with electric field gradients (10 atoms, 1,800 k-points): 27 s on 16 vCPUs (AMD EPYC).", "r²SCAN single point with electric field gradients (10 atoms, 784 k-points): 53 s on 4 vCPUs (AMD EPYC).", "r²SCAN single point (10 atoms, 384 k-points): 45 s on 4 vCPUs (AMD EPYC).", "Together these used 14 vCPU-minutes."]}}